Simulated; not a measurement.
{"formula": "Ti2CuAu", "space_group": "P4mm", "property": "relaxed structure and formation energy", "method": {"name": "r²SCAN", "program": "our DFT code", "known_error": "On alloys and other crystals with few anions or none in our tests, it missed measured formation enthalpies by 0.05 eV per atom and volumes by 1.5% on average. Its competing phases and elements may have used one too. Put on one zero, their energies agreed within 0.13 meV per atom in nine of ten, but about one magnetic run in fifty ended in another state."}, "notes": ["A learned potential took the relaxation's first steps, and DFT finished it. No distortion of lower symmetry was looked for, except any that an order of spins or orbitals brings, so the crystal may be unstable against one.", "The values with spin–orbit coupling rest on a further run, with no atom moved. All the others leave it out. In our tests on six compounds, our DFT code and VASP differed by 0.01 eV per atom on average in the coupling's effect on the formation energy.", "The hull is built from a list of measured and predicted phases of these elements, in the same method. Most of those were relaxed by a learned potential and then loosely by DFT, which in a few left the potential's cell as it was.", "In our tests the cohesive energies of 22 transition metals missed by 0.4 eV per atom on average, and a compound carries its elements' errors in proportion.", "The states at the Fermi level are averaged over about 0.1 eV.", "A label such as Ti1 counts that element's sites, in the structure's order.", "The formation energy is relative to ω-Ti (lower in r²SCAN than its usual form), fcc Cu and fcc Au.", "Our list of phases has no other structure of this formula, so none was compared."], "structure": {"cell": {"a": 3.218, "c": 5.975}, "sites": [["Ti", "1a", 0, 0, 0], ["Ti", "1b", 0.5, 0.5, 0.2778], ["Cu", "1a", 0, 0, 0.5001], ["Au", "1b", 0.5, 0.5, 0.7483]], "relaxed_in": "r²SCAN", "before_relaxation": {"source": "a calculated one from the Open Quantum Materials Database", "space_group": "P4mm", "cell": {"a": 3.221, "c": 6.024}, "sites": [["Ti", "1a", 0, 0, 0], ["Ti", "1b", 0.5, 0.5, 0.2705], ["Cu", "1a", 0, 0, 0.4921], ["Au", "1b", 0.5, 0.5, 0.7456]]}}, "values": {"formation_energy_eV_per_atom": -0.318, "energy_above_hull_meV_per_atom": 6, "cohesive_energy_eV_per_atom": 4.49, "band_gap_eV": 0.0, "states_at_fermi_level_per_eV_per_atom": 0.52, "unenhanced_sommerfeld_coefficient_mJ_per_K2_per_mol_of_atoms": 1.21, "density_g_per_cm3": 9.56, "volume_Å3_per_atom": 15.46, "magnetic_order": "none", "formation_energy_with_spin_orbit_eV_per_atom": -0.336, "band_gap_with_spin_orbit_eV": 0.0, "states_at_fermi_level_with_spin_orbit_per_eV_per_atom": 0.53, "dimensions_of_bonding": 3, "is_polar": true, "nearest_neighbours_Å": {"Ti–Cu": 2.63, "Cu–Au": 2.72, "Ti–Au": 2.73}, "neighbours": {"Ti1": "4 Au at 2.73 Å, 8 Ti (4 at 2.82 and 4 at 3.22 Å) and 2 Cu at 2.99 Å", "Ti2": "4 Cu at 2.63 Å, 2 Au at 2.81 and 3.16 Å and 8 Ti (4 at 2.82 and 4 at 3.22 Å)", "Cu": "6 Ti (4 at 2.63 and 2 at 2.99 Å) and 4 Au at 2.72 Å", "Au": "4 Cu at 2.72 Å and 6 Ti (4 at 2.73, 1 at 2.81 and 1 at 3.16 Å)"}, "shortest_distances_of_other_pairs_Å": {"Cu–Cu": 3.22, "Au–Au": 3.22}, "lowest_mixture_of_other_formulas": [{"formula": "TiAu", "space_group": "Pmma", "share_of_atoms": 0.375, "formation_energy_eV_per_atom": -0.478, "structure_is_from": "the Materials Project"}, {"formula": "TiCu2", "space_group": "Cmcm", "share_of_atoms": 0.375, "formation_energy_eV_per_atom": -0.129, "structure_is_from": "the Materials Project"}, {"formula": "Ti3Au", "space_group": "Pm-3n", "share_of_atoms": 0.25, "formation_energy_eV_per_atom": -0.387, "structure_is_from": "the Materials Project"}], "energy_above_that_mixture_meV_per_atom": 6}, "notes_on_the_results": {"notes": ["The relaxed crystal is itself among the listed phases, one from OQMD.", "No lower state came from starting with parallel spins."]}, "run_times": {"relaxation_and_ground_state": ["The learned potential PET-MAD, first guess at the structure, which DFT may not use (4 atoms): 12 s on 4 vCPUs (AMD EPYC).", "Our DFT code, r²SCAN single point, 4 runs (4 atoms): from 7 s (150 k-points, spin-polarised) to 10 s (486 k-points, spin-polarised, light settings) on 4 vCPUs (AMD EPYC), summing to 32 s.", "Our DFT code, r²SCAN relaxation (4 atoms, 576 k-points, 5 steps): 13 s on 4 vCPUs (AMD EPYC).", "Our DFT code, r²SCAN relaxation (4 atoms, 3,388 k-points, 5 steps): 16 s on 16 vCPUs (AMD EPYC).", "Our DFT code, r²SCAN single point with band energies (4 atoms, 720 k-points, bands at 300 k-points): 12 s on 4 vCPUs (AMD EPYC).", "Our DFT code, r²SCAN single point with density of states (4 atoms, 2,250 k-points): 17 s on 4 vCPUs (AMD EPYC).", "Our DFT code, r²SCAN+SOC single point with density of states (4 atoms, 2,250 k-points): 25 s on 16 vCPUs (AMD EPYC).", "Together these used 17 vCPU-minutes."]}}